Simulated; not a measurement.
{"formula": "ScPd2AgGa2", "space_group": "P-3m1", "property": "relaxed structure and formation energy", "method": {"name": "r²SCAN", "program": "dft", "known_error": "On alloys and other crystals with few anions or none in our tests, it missed measured formation enthalpies by 0.05 eV per atom and volumes by 1.5% on average. Its competing phases and elements may have used any of our builds. Put on one zero, their energies agreed within 0.13 meV per atom in nine of ten, but about one magnetic run in fifty ended in another state."}, "notes": ["A learned potential took the relaxation's first steps, and DFT finished it. No distortion of lower symmetry was looked for, except any that an order of spins or orbitals brings, so the crystal may be unstable against one.", "The hull is built from a list of measured and predicted phases of these elements, in the same method. Most of those were relaxed by a learned potential and then loosely by DFT, which in a few left the potential's cell as it was.", "In our tests the cohesive energies of 22 transition metals missed by 0.4 eV per atom on average, and a compound carries its elements' errors in proportion.", "The states at the Fermi level are averaged over about 0.1 eV.", "The formation energy is relative to hcp Sc (ferromagnetic in r²SCAN, unlike the real metal; the moments lower that metal by about 40 meV per Sc atom), fcc Pd (ferromagnetic in r²SCAN, unlike the real metal; the moments lower that metal by about 10 meV per Pd atom), fcc Ag and α-Ga.", "Our list of phases has no other structure of this formula, so none was compared."], "values": {"formation_energy_eV_per_atom": -0.612, "energy_above_hull_meV_per_atom": 64, "cohesive_energy_eV_per_atom": 4.07, "band_gap_eV": 0.0, "states_at_fermi_level_per_eV_per_atom": 0.42, "unenhanced_sommerfeld_coefficient_mJ_per_K2_per_mol_of_atoms": 0.99, "density_g_per_cm3": 8.55, "volume_Å3_per_atom": 16.35, "magnetic_order": "none", "dimensions_of_bonding": 3, "is_polar": false, "nearest_neighbours_Å": {"Pd–Ga": 2.54, "Pd–Ag": 2.89, "Sc–Ag": 2.93}, "neighbours": {"Sc": "2 Ag at 2.93 Å, 6 Ga at 2.97 Å and 6 Pd at 2.97 Å", "Pd": "5 Ga (3 at 2.54, 1 at 2.78 and 1 at 3.07 Å), 3 Ag at 2.89 Å and 3 Sc at 2.97 Å", "Ag": "6 Pd at 2.89 Å, 6 Ga at 2.90 Å and 2 Sc at 2.93 Å", "Ga": "5 Pd (3 at 2.54, 1 at 2.78 and 1 at 3.07 Å), 3 Ag at 2.90 Å and 3 Sc at 2.97 Å"}, "shortest_distances_of_other_pairs_Å": {"Pd–Pd": 3.75, "Ga–Ga": 3.78}, "lowest_mixture_of_other_formulas": [{"formula": "ScPd3Ga2", "space_group": "P6_3/mmc", "share_of_atoms": 0.5, "formation_energy_eV_per_atom": -0.824, "structure_is_by_analogy": true}, {"formula": "ScPdGa2", "space_group": "Cmcm", "share_of_atoms": 0.333, "formation_energy_eV_per_atom": -0.793, "structure_is_by_analogy": true}, {"formula": "Ag", "share_of_atoms": 0.167}], "energy_above_that_mixture_meV_per_atom": 64}, "structure": {"cell": {"a": 4.4, "c": 5.853}, "sites": [["Sc", "1a", 0, 0, 0], ["Pd", "2d", "1/3", "2/3", 0.264], ["Ag", "1b", 0, 0, 0.5], ["Ga", "2d", "1/3", "2/3", 0.7387]], "relaxed_in": "r²SCAN", "before_relaxation": {"source": "a calculated one from the Alexandria database", "space_group": "P-3m1", "cell": {"a": 4.457, "c": 5.837}, "sites": [["Sc", "1a", 0, 0, 0], ["Pd", "2d", "1/3", "2/3", 0.2604], ["Ag", "1b", 0, 0, 0.5], ["Ga", "2d", "1/3", "2/3", 0.7436]]}}, "notes_on_the_results": {"notes": ["No lower state came from starting with parallel or opposed spins."]}, "run_times": {"relaxation_and_ground_state": ["The learned potential PET-MAD, first guess at the structure, which DFT may not use (6 atoms): 16 s on 4 vCPUs (AMD EPYC).", "r²SCAN single point, 7 runs: from 7 s (6 atoms, 384 k-points, light settings) to 13 s (12 atoms, 192 k-points, spin-polarised, light settings) on 4 vCPUs (AMD EPYC), summing to 66 s.", "r²SCAN single point, 2 runs (12 atoms, 192 k-points, spin-polarised, light settings): 12 s each on 16 vCPUs (AMD EPYC).", "r²SCAN relaxation (6 atoms, 525 k-points, 5 steps): 13 s on 4 vCPUs (AMD EPYC).", "r²SCAN relaxation (6 atoms, 972 k-points, 5 steps): 9 s on 16 vCPUs (AMD EPYC).", "r²SCAN single point with band energies (6 atoms, 525 k-points, bands at 231 k-points): 15 s on 4 vCPUs (AMD EPYC).", "Together these used 16 vCPU-minutes."]}}